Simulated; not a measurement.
{"formula": "Be3Al2Si6O18", "space_group": "P6/mcc", "property": "electric field gradients and quadrupole couplings", "method": {"name": "r²SCAN", "program": "dft", "known_error": "In our tests on 74 crystals, 83 quadrupole couplings of various elements lay typically 10% from the measured ones, and within 25% four times in five, though small ones can be far off."}, "notes": ["The gradients are for atoms at rest. Vzz is the tensor's principal value of largest size. A coupling is the size of eQVzz/h, for the isotope's tabulated quadrupole moment Q (Stone, IAEA, INDC(NDS)-0833, 2021). A site's number counts its element's sites in the structure's order.", "The remaining notes are on the crystal's structure and ground state.", "The gap in r²SCAN is typically 20 to 30% too narrow, by our tests."], "caution": "Some of these results are doubtful; see the notes after them.", "structure": {"cell": {"a": 9.215, "c": 9.212}, "sites": [["Be", "6f", 0.5, 0, 0.25], ["Al", "4c", "1/3", "2/3", 0.25], ["Si", "12l", 0.1157, 0.3881, 0], ["O", "12l", 0.0738, 0.7633, 0], ["O", "24m", 0.1453, 0.4991, 0.1454]], "relaxed_in": "r²SCAN", "starting_structure": "a measured one from the Crystallography Open Database"}, "values": {"sites": {"Be": {"Vzz_1e21_V_per_m2": 0.37, "asymmetry": 0.01, "isotope": "9Be", "quadrupole_coupling_size_MHz": 0.474, "highest_NQR_line_MHz": 0.237}, "Al": {"Vzz_1e21_V_per_m2": 0.74, "asymmetry": 0.0, "Vzz_axis": "along c", "isotope": "27Al", "quadrupole_coupling_size_MHz": 2.63, "highest_NQR_line_MHz": 0.79}, "Si": {"Vzz_1e21_V_per_m2": 0.94, "asymmetry": 0.95}, "O1": {"Vzz_1e21_V_per_m2": 9.62, "asymmetry": 0.01, "isotope": "17O", "quadrupole_coupling_size_MHz": 5.95, "highest_NQR_line_MHz": 1.79}, "O2": {"Vzz_1e21_V_per_m2": -6.09, "asymmetry": 0.81, "isotope": "17O", "quadrupole_coupling_size_MHz": 3.77, "highest_NQR_line_MHz": 1.03}}}, "ground_state": {"method": "r²SCAN", "program": "dft", "energy_above_hull_meV_per_atom": 0, "magnetic_order": "none"}, "notes_on_the_results": {"notes": ["By Löwdin's projections, Al's p orbital along the axis of Vzz holds 0.39 electrons, and the two across it 0.39 each on average. These counts move charge from anions to cations, so they compare only between sites with like neighbours, and to about 0.03 electron. In our tests an imbalance of under 0.2 electron followed the gradient poorly.", "Where the asymmetry is near 1, Vzz's sign and axis say little."]}, "run_times": {"this_property": ["r²SCAN single point with electric field gradients (58 atoms, 4×4×4 k-mesh): 12 s on 16 vCPUs (AMD EPYC).", "r²SCAN single point (58 atoms, 4×4×4 k-mesh): 24 s on 16 vCPUs (AMD EPYC).", "Together these used 9.6 vCPU-minutes."]}}